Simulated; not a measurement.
{"formula": "CsPuCl4", "space_group": "P2_1/c", "property": "relaxed structure and formation energy", "method": {"name": "r²SCAN+U (U = 1 eV on Pu)", "program": "dft", "known_error": "On 18 oxides and halides of Np and Pu in our tests, each left out of the fit of its elements' energies, it missed measured formation enthalpies by 0.04 eV per atom on average, but, partly against estimated enthalpies, it put some halides 0.05 to 0.27 too low."}, "notes": ["A learned potential took the relaxation's first steps, and DFT finished it. No distortion of lower symmetry was looked for, except any that an order of spins or orbitals brings, so the crystal may be unstable against one.", "The values with spin–orbit coupling rest on a further run, with no atom moved and the spins started along c. All the others leave it out.", "The hull is built from a list of measured and predicted phases of these elements, in the same method. Most of those were relaxed by a learned potential and then loosely by DFT, which in a few left the potential's cell as it was.", "The energies of the metals with a U, and of O₂, F₂ and Cl₂, each have a shift that is fitted to measured formation enthalpies.", "The density takes Pu's mass number as 244.", "A label such as Cl1 counts that element's sites, in the structure's order.", "The formation energy is relative to bcc Cs, Pu's fitted energy and Cl₂'s fitted energy.", "Our list of phases has no other structure of this formula, so none was compared.", "The moments on plutonium are the spins alone, without the orbital moment, which opposes the spin and is usually as large or larger. The real moments on plutonium, and their order, may be quite different, or they may vanish. With five 5f electrons plutonium's real moment is about 1 μB at most, and with six it is zero, so a larger spin here doesn't mean a larger real moment.", "Plutonium has no stable isotope, so this crystal is radioactive.", "The formation energy isn't corrected for spin–orbit coupling.", "In our tests on NpO₂ and PuO₂, the gap in r²SCAN+U was 0.9 to 1.4 eV too narrow (against the measured gaps in McCleskey et al., J. Appl. Phys. 113, 013515, 2013).", "With spin–orbit coupling a gap in r²SCAN+U is usually too narrow, so it needn't be nearer the real one than the gap without.", "r²SCAN+U can choose the wrong magnetic order, or give one to a crystal that really has none."], "caution": "Some of these results are doubtful; see the notes after them.", "structure": {"cell": {"a": 8.342, "b": 7.549, "c": 6.68, "beta": 86.51}, "sites": [["Cs", "2a", 0, 0, 0], ["Pu", "2d", 0.5, 0, 0.5], ["Cl", "4e", 0.1958, 0.0984, 0.4731], ["Cl", "4e", 0.4047, 0.6704, 0.3537]], "relaxed_in": "r²SCAN+U (U = 1 eV on Pu)", "before_relaxation": {"source": "a calculated one from the Alexandria database", "space_group": "P2_1/c", "cell": {"a": 8.325, "b": 7.39, "c": 7.185, "beta": 92.7}, "sites": [["Cs", "2a", 0, 0, 0], ["Pu", "2d", 0.5, 0, 0.5], ["Cl", "4e", 0.1947, 0.0956, 0.4395], ["Cl", "4e", 0.4138, 0.6807, 0.3169]]}}, "values": {"formation_energy_eV_per_atom": -2.393, "energy_above_hull_meV_per_atom": 34, "band_gap_eV": 1.81, "gap_is_direct": true, "least_direct_gap_eV": 1.81, "density_g_per_cm3": 4.1, "volume_Å3_per_atom": 34.99, "magnetic_order": "ferromagnetic", "kind_of_order_is_decided_in_this_method": false, "net_moment_μB_per_formula_unit": 5.0, "band_gap_with_spin_orbit_eV": 1.62, "dimensions_of_bonding": 3, "is_polar": false, "nearest_neighbours_Å": {"Pu–Cl": 2.66, "Cs–Cl": 3.44}, "neighbours": {"Cs": "8 Cl at 3.44 to 3.86 Å", "Pu": "6 Cl (2 at 2.66, 2 at 2.76 and 2 at 2.81 Å) [PuCl₆ octahedron, angles 79 to 101°]", "Cl1": "1 Pu at 2.66 Å and 3 Cs (1 at 3.44, 1 at 3.72 and 1 at 3.86 Å)", "Cl2": "2 Pu at 2.76 and 2.81 Å (130° apart) and 1 Cs at 3.69 Å"}, "lowest_mixture_of_other_formulas": [{"formula": "Cs3PuCl6", "space_group": "C2/c", "share_of_atoms": 0.556, "formation_energy_eV_per_atom": -2.399, "structure_is_by_analogy": true}, {"formula": "PuCl3", "space_group": "P6_3/m", "share_of_atoms": 0.444, "formation_energy_eV_per_atom": -2.461, "structure_is_from": "the Materials Project"}], "energy_above_that_mixture_meV_per_atom": 34}, "notes_on_the_results": {"notes": ["Through its 6 Cl, Pu shares corners with 4 Pu (Pu–Cl–Pu 130°). That count leaves out Cs.", "The magnetic order is undecided, since the lowest states are too close to rank with confidence.", "Occupations of the f shells' natural orbitals, out of 1 for each spin, with U = 1 eV on Pu: Pu, majority 1.00, 0.99 × 4, 0.09, 0.06 and minority 0.05, 0.04, 0.03, 0.02, 0.01 × 2, 0.00. These 5f orbitals are found without spin–orbit coupling, which would mix them, so the real states are combinations of them.", "The electrons with a U may settle in several states, and this is the lowest that a search found in this cell.", "The band gap is direct, at Γ. Both edges of the gap belong to the majority spin. The conduction bands are as low at the zone-boundary point k = (0.5, 0, 0), to within 0.01 eV. Here k is in the reciprocal axes of the conventional cell."]}, "run_times": {"relaxation_and_ground_state": ["The learned potential PET-OMat, first guess at the structure, which DFT may not use (12 atoms): 8 s on 4 vCPUs (Intel Xeon).", "r²SCAN+U single point, 8 runs (12 atoms, spin-polarised): from 32 s (12 k-points, light settings) to 2.6 min (24 k-points) on 4 vCPUs (Intel Xeon), summing to 13 min.", "r²SCAN+U single point, 15 runs (spin-polarised): from 13 s (12 atoms, 64 k-points, light settings) to 6.1 min (24 atoms, 48 k-points) on 16 vCPUs, summing to 28 min.", "r²SCAN+U search for the lowest filling of the orbitals, 2 runs (12 atoms, 8 k-points, spin-polarised, light settings): 2.8 to 5.5 min each on 4 vCPUs (Intel Xeon).", "r²SCAN+U relaxation, 4 runs (spin-polarised): from 79 s (12 atoms, 24 k-points, 3 steps) to 28 min (24 atoms, 12 k-points, 19 steps) on 16 vCPUs (Intel Xeon), summing to 41 min.", "r²SCAN+U single point with band energies, 3 runs (12 atoms, spin-polarised): from 34 s (3×3×3 k-mesh, bands at 16 k-points) to 60 s (96 k-points, bands at 73 k-points) on 16 vCPUs (Intel Xeon), summing to 2.5 min.", "r²SCAN+U+SOC single point with band energies, 2 runs (12 atoms, 3×3×3 k-mesh): 10 min (bands at 16 k-points) and 27 min (with a search for the band edges over many further k-points) on 16 vCPUs (Intel Xeon).", "Together these used 30 vCPU-hours."]}}